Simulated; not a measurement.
{"formula": "Sr3CoMn2O9", "space_group": "C2/m", "property": "optical response and colour of a metal", "method": {"name": "r²SCAN+U (U = 2.3 eV on Co and 1.7 eV on Mn)", "program": "dft", "known_error": "In our tests on 21 metals, its reflectance near 633 nm missed the measured one by 4 percentage points in the median, but by 19 to 28 in copper, TiN and AuAl₂, and in an earlier test by 38 in VN."}, "notes": ["The spectrum is that of independent particles, without local fields or spin–orbit coupling. The free electrons' damping isn't calculated, but taken as 0.1 eV. The transitions between bands are smeared by 0.1 eV, and their lifetimes, which would smooth peaks and dips, are left out.", "A reflectance is a flat surface's at normal incidence, and the colour is that of its mirror reflection in daylight. They and ε are means over polarisations. The film is free-standing and has that mean ε, and the sunlight is AM1.5G. The sphere is far smaller than the wavelength, and a value for a range is a mean over photon energy.", "These are the figures of the magnetic order that is given, and can change much with that order. The plasma energy and colour can be far off if the moments are false.", "The lowest plasmon is taken as the first energy at which ε₁ rises through zero with an ε₂ under 2, or under 5 if that zero is sharp. The strongest peak of energy loss can lie far higher.", "The remaining notes are on the crystal's structure and ground state.", "r²SCAN+U can choose the wrong magnetic order, or give one to a crystal that really has none.", "With a U, an order of the d orbitals can distort a crystal far more than it really does."], "caution": "The crystal's structure or ground state is in some doubt; see the notes after the results.", "values": {"unscreened_plasma_energy_of_free_electrons_eV": 1.75, "least_unscreened_plasma_energy_over_polarisations_eV": 1.63, "polarisation_of_plasmon_and_onset": "in the direction in which the crystal conducts best", "lowest_plasmon_eV": 0.81, "interband_onset_eV": null, "width_of_clear_window_above_plasmon_eV": 0.36, "reflectance_percent": {"450 nm": 28, "550 nm": 37, "633 nm": 35, "650 nm": 33}, "permittivity_at_633_nm": {"ε1": 11, "ε2": 7.5}, "interband_ε2": {"0.5 eV": 7.0, "0.75 eV": 1.4, "1 eV": 0.6, "1.25 eV": 0.67, "1.5 eV": 1.2, "2 eV": 8.4, "3 eV": 4.9, "5 eV": 2.9}, "colour_CIELAB": {"L*": 67, "a*": -4, "b*": 10, "C*": 11}, "sunlight_absorbed_by_an_opaque_piece_percent": 71, "daylight_through_a_10_nm_film_percent": 41, "width_of_hyperbolic_range_eV": 0.0, "absorption_of_a_small_sphere_in_water_um2_per_um3": {"400 to 700 nm": 18, "700 to 1350 nm": 1.7}, "mean_interband_ε2_from_800_to_2500_nm": 1.5}, "structure": {"cell": {"a": 9.447, "b": 5.399, "c": 6.674, "beta": 90.36}, "sites": [["Sr", "2a", 0, 0, 0], ["Sr", "4i", 0.3333, 0, 0.6666], ["Co", "2c", 0, 0, 0.5], ["Mn", "4i", 0.3333, 0, 0.1673], ["O", "2b", 0, 0.5, 0], ["O", "4e", 0.25, 0.25, 0], ["O", "4i", 0.1728, 0, 0.328], ["O", "8j", 0.0839, 0.2533, 0.6712]], "relaxed_in": "r²SCAN+U (U = 2.3 eV on Co and 1.7 eV on Mn)", "starting_structure": "a calculated one from the Alexandria database"}, "ground_state": {"method": "r²SCAN+U", "program": "dft", "energy_above_hull_meV_per_atom": 49, "magnetic_order": "ferromagnetic", "kind_of_order_is_decided_in_this_method": false}, "notes_on_the_results": {"notes": ["The free electrons' plasma energy is 1.75 eV (1.9 along b, 1.7 at 40° from a and 1.6 at 40° from c). The plasmon is given for light polarised in the direction in which the crystal conducts best. With the transitions between bands, the lowest plasmon lies at 0.81 eV, where that polarisation's ε₁ rises through zero and ε₂, with the free electrons' part, is 1.6.", "Up to 8 eV, the mean ε₂ of the transitions between bands has local peaks of 11 at 2.2 eV, 5.8 at 4.1 eV and 3.0 at 6.0 eV. For light polarised in the direction in which the crystal conducts best, the ε₂ of the transitions between bands is already over 1 at 0.3 eV, the lowest energy that is looked at, so no onset is given. But it falls under 1 higher up. Counting only energies below 5 eV, it stays there longest from 0.81 eV, and that stretch ends at 1.17 eV. It stays under 1 from the plasmon up to 1.17 eV, which is a clear window of 0.36 eV.", "At 633 nm, depending on the polarisation, the reflectance runs from 31 to 37%, a contrast of 7 points by the unrounded values.", "Between 0.5 and 5 eV, a small sphere of it in water absorbs with its most prominent peak at 0.71 eV, where its cross-section for each volume is 28 μm² per μm³ and ε is −2.9 + 2.5i for the polarisation that absorbs most. By 5 eV that cross-section has risen further, to 53. The sphere's plasmon needs ε₁ near −3.5 and a small ε₂.", "The remaining notes are on the crystal's structure and ground state.", "The crystal's structure is within 0.1 Å of space group P-3m1.", "The crystal's relaxation began in space group P-3m1 with 15 atoms in the primitive cell, and didn't keep that symmetry.", "The ground state's Fermi level lies about 0.4 eV below a gap of about 0.6 eV, with 1 hole between them for every 15 atoms.", "The crystal comes out as a metal with its U, which suits insulators: a U favours moments, and an order of charges or orbitals that would open a gap can be missed."]}, "run_times": {"this_property": ["r²SCAN+U single point with independent-particle optics (15 atoms, 576 k-points, 288-point k-mesh for the optics, 157 bands, k·p interpolation between the k-points, spin-polarised): 2.0 min on 16 vCPUs (AMD EPYC)."]}}